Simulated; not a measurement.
{"formula": "Rb2NiHCl6", "space_group": "C2/m", "property": "effective masses", "method": {"name": "r²SCAN+U+rVV10 without spin–orbit coupling or phonons, as the bare bands' conductivity masses, averaged over each edge's carriers at 300 K", "program": "The DFT code and BoltzTraP2 26.3.1"}, "notes": ["A carrier's mass is the harmonic mean over directions.", "The distance to the next band is the least at one k-point, among the states within 0.1 eV of the edge.", "The moments are held in their order, which a real crystal may have lost at 300 K. Another order, even of nearly the same energy, can halve or double a heavy mass.", "Values are capped at 50 mₑ. A heavier mass is only rough, and the interpolation's noise can make it far too light.", "These masses can depend strongly on the U, and with the same U two codes differed by a quarter in one of our tests. Real carriers in such a crystal may hop as small polarons, which are left out.", "The remaining notes are on the crystal's structure and ground state.", "In our tests on five chlorides and bromides, the gap in r²SCAN with a U was up to 1.5 eV too narrow.", "r²SCAN+U+rVV10 can choose the wrong magnetic order, or give one to a crystal that really has none.", "With a U, an order of the d orbitals can distort a crystal far more than it really does."], "caution": "Some of these results are doubtful; see the notes after them.", "structure": {"cell": {"a": 11.129, "b": 7.161, "c": 7.736, "beta": 130.33}, "sites": [["Rb", "4i", 0.2418, 0, 0.7144], ["Ni", "2a", 0, 0, 0], ["H", "2d", 0, 0.5, 0.5], ["Cl", "4i", 0.3174, 0, 0.3498], ["Cl", "8j", 0.0233, 0.2175, 0.8203]], "relaxed_in": "r²SCAN+U+rVV10 (U = 2.4 eV on Ni)", "starting_structure": "a calculated one from the Alexandria database"}, "values": {"electron_mass_mₑ": 9.7, "electron_masses_by_direction_mₑ": {"along b": 3.4, "at 10° from c": "over 50", "at 10° from the normal to the bc plane": "over 50"}, "electron_density_of_states_mass_mₑ": 11, "effective_density_of_conduction_states_at_300_K_per_cm3": 8.9e+20, "distance_to_the_next_conduction_band_of_its_spin_eV": 1.09, "hole_mass_mₑ": 3.6, "hole_masses_by_direction_mₑ": {"at 12° from the normal to the ab plane": 2.8, "along b": 3.3, "at 12° from a": 6.0}, "hole_density_of_states_mass_mₑ": 11, "effective_density_of_valence_states_at_300_K_per_cm3": 8.8e+20, "distance_to_the_next_valence_band_of_its_spin_eV": 0.0}, "ground_state": {"method": "r²SCAN+U+rVV10", "program": "dft", "energy_above_hull_meV_per_atom": 78, "magnetic_order": "antiferromagnetic"}, "notes_on_the_results": {"notes": ["Electrons: 3.37 mₑ along b, 89 at 10° from c and 620 at 10° from the normal to the bc plane, with a harmonic mean of 9.70. Their density-of-states mass, with all bands and valleys, is 10.8 mₑ. At the edge's own wavevector, the next band of its spin lies 1.23 eV higher. Among the states within 0.1 eV of the edge, that vertical distance falls to about 1.09 eV.", "Two bands of one spin meet at the valence top, to within 5 meV.", "The gap of these bands, 1.04 eV, is well under HSE06's, 2.04, but HSE06 can overstate the gaps of such compounds, so either may be the nearer.", "The magnetic cell is twice as large as the crystal's primitive cell. That folds the bands, so the next band can be the same one, brought from another wavevector.", "The remaining notes are on the crystal's structure and ground state.", "The crystal's relaxation began in space group I4/mmm with 10 atoms in the primitive cell, and didn't keep that symmetry."], "on_the_method": {"known_error": "We have no test on magnets or on bands as narrow as its electrons' and holes', whose masses depend strongly on the functional and the U, and whose real carriers often hop as small polarons."}}, "run_times": {"this_property": ["r²SCAN+U+rVV10 single point with band energies, 7 runs (20 atoms, 108 k-points, spin-polarised): from 17 s (bands at 1 k-point) to 2.6 min (bands at 320 k-points) on 16 vCPUs, summing to 8.6 min.", "BoltzTraP2, band interpolation and Boltzmann transport (20 atoms, 24 bands, 638 irreducible k-points): 31 s on 4 vCPUs (AMD EPYC).", "Together these used 2.3 vCPU-hours."]}}